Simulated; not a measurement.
{"formula": "MoO3", "space_group": "P6_3/m", "property": "orbital make-up of the electronic states", "method": {"name": "r²SCAN, with Löwdin's projections of the states", "program": "our DFT code", "known_error": "In our tests on 61 crystals, our DFT code and VASP agreed within 0.05 eV on a centre and 1 point on a share nine times in ten, but another choice of orbitals often changes a share by 10 to 60% of itself, and typically moves a centre by 0.1 eV, or by 0.3 for an early metal's d and 0.7 for a metal's p."}, "notes": ["Our DFT code projects the states on free atoms' orbitals, made orthogonal by Löwdin's method, and our own script averages over energy, so counts and shares are approximate.", "A shell's centre is the mean energy of the middle 80% of its filled states, over all its element's atoms, and its marks are the means around their 10% and 90% points. Its count includes its share of the bonds, so a formally empty shell has one too.", "What a shell has below the lowest energy that is counted, as in the 2s bands of N, O and F, is left out, so its count can be short.", "Energies are from the valence-band top, and states are counted down to −12 eV. A shell may have gaps between its marks, so its centre is a mean and needn't be a level. Weight in a distant band can pull a mark far out, and the centre too.", "The shares of the highest filled and the lowest empty state are means over any states that are degenerate with them. Those within 0.3 eV can differ, since a flatter band nearby can outweigh that state.", "The rest of the states lies in shells that aren't named, such as most elements' outer s, or in no orbital, as between the atoms. Most metals' empty p shells aren't projected on, so their neighbours' counts and shares take in part of that weight.", "The remaining notes are on the crystal's structure and ground state.", "In a wide-gap oxide of Ti, V, Nb, Ta, Mo or W, the gap in r²SCAN is typically 0 to 15% below the measured edge of absorption, by our tests."], "caution": "The crystal's structure or ground state is in some doubt; see the notes after the results.", "structure": {"cell": {"a": 10.745, "c": 3.692}, "sites": [["Mo", "6h", 0.1086, 0.461, 0.25], ["O", "6h", 0.0141, 0.2818, 0.25], ["O", "6h", 0.2153, 0.7155, 0.25], ["O", "6h", 0.5013, 0.422, 0.25]], "relaxed_in": "r²SCAN", "starting_structure": "a calculated one from the Open Quantum Materials Database"}, "values": {"filled_shells": {"Mo 4d": {"electrons_per_atom": 3.4, "centre_eV": -3.74, "lower_mark_eV": -5.4, "upper_mark_eV": -2.1}, "O 2p": {"electrons_per_atom": 4.6, "centre_eV": -2.23, "lower_mark_eV": -4.9, "upper_mark_eV": -0.4}}, "shares_within_0.3_eV_of_the_valence_band_top_percent": {"O 2p": 98, "the rest": 1}, "shares_within_0.3_eV_of_the_conduction_band_bottom_percent": {"Mo 4d": 68, "O 2p": 24, "the rest": 8}, "shares_of_the_highest_filled_state_percent": {"O 2p": 98, "the rest": 1}, "shares_of_the_lowest_empty_state_percent": {"Mo 4d": 68, "O 2p": 26, "the rest": 6}}, "ground_state": {"method": "r²SCAN", "program": "our DFT code", "energy_above_hull_meV_per_atom": 45, "magnetic_order": "none"}, "notes_on_the_results": {"notes": ["The remaining notes are on the crystal's structure and ground state.", "The crystal lies 45 meV per atom above another structure of this formula, one from the Materials Project in space group P2_1/c.", "Another structure of this formula, a measured one (COD 9014987) in space group Pnma, lies 17 meV per atom below the crystal."]}, "run_times": {"this_property": ["Our DFT code, r²SCAN single point with density of states (24 atoms, 63 k-points, 540-point k-mesh for the density of states): 22 s on 16 vCPUs (AMD EPYC)."]}}